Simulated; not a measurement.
{"material": "amorphous SiO₂/largely crystalline HfO₂ with an oxide layer of 50% Ca and 50% Sr", "family": "dipole layers between amorphous silica and largely crystalline hafnia", "design": {"dopant": "Sr", "codopant": "Ca", "share": 50}, "added_cations_1e14_per_cm2": {"Ca": 3.63, "Sr": 3.63}, "method": "Learned potentials made this structure. NEP89 quenched the two films, and PET-MAD relaxed them, and then, with every mass set to 25 u, melted the middle of the stack at 5000 K, held it at 3200 K for 4.5 ps, cooled it to 1400 K in 9 ps and then to 100 K, and relaxed it. r²SCAN at 500 eV (PAW, Γ point, dipole correction) then relaxed it for up to 12 steps, towards 0.12 eV/Å. Atoms tagged 0 stayed where the potentials put them, and those tagged 2 moved as one body. The undoped stacks' and crystalline oxides' values were calculated beforehand in the DFT code, with the same PAW files. A threshold shift is the vacuum step of a blank, which is the same stack with a layer of HfO₂, less this stack's.", "check_against_measurements": "This method missed its check: for six elements, differences between mean shifts were 0.32 V off, where 0.25 was allowed and predicting no change gives 0.44. That supports a large change's direction, and not its size. The other quantities are unchecked. No measured shift was compared for Ca. Measured with Sr alone, in other stacks: the most negative of five caps of unknown dose (Kirsch et al., Applied Physics Letters, 2008), whose shifts were 0.25 to 0.6 V in size (Sivasubramani et al., VLSI Symposium 2007).", "limits": "There is no silicon channel, gate metal or fixed charge, and the layer was put at the interface by hand. The potentials have no explicit long-range electrostatics. PET-MAD's energies favour large dipoles more than r²SCAN's do, so it probably exaggerates differences between layers. The slab's free faces can set its gap. The melt's height is fixed by an assumed volume for each oxide, which the added thickness mostly repeats.", "note": "This is one small glass. Its step scatters from glass to glass by 0.6 to 1.2 V, depending on the layer, so only the mean of many is a prediction. A state's shares are as the DFT code divides it among the atoms, and another division would give other shares.", "zero_of_the_shifts": "The blank only adds HfO₂ to HfO₂, which should shift nothing, yet its vacuum step lies 0.26 ± 0.05 V from that of the stack with no layer, for an unknown cause. So the zero of these shifts is unsure by about that much, and those from the blank were mostly more negative than the measured ones.", "threshold_shift_of_all_cells_V": {"mean": -1.178, "standard_error": 0.075, "cells": 127, "mean_from_the_stack_with_no_layer": -0.917}, "r2SCAN": {"vacuum_step_hafnia_less_silica_eV": -0.073, "slab_gap_eV": 4.168, "highest_filled_state_shares": {"Si": 0.0, "O": 0.95, "Hf": 0.05, "Sr": 0.0, "Ca": 0.0}, "lowest_empty_state_shares": {"Si": 0.2, "O": 0.68, "Hf": 0.02, "Sr": 0.07, "Ca": 0.03}, "threshold_shift_V": -1.792, "largest_force_left_eV_per_angstrom": 0.09, "dopants": {"Ca": {"effective_coordination_number": 5.38, "oxygen_bond_angstrom": 2.365, "share_of_its_oxygens_on_Si": 0.62, "share_of_its_oxygens_on_Hf": 0.52}, "Sr": {"effective_coordination_number": 5.11, "oxygen_bond_angstrom": 2.523, "share_of_its_oxygens_on_Si": 0.81, "share_of_its_oxygens_on_Hf": 0.38}}, "Si_O_Si_bridges": 38, "oxygens_on_one_Si": 20, "O_O_bonds": 0}, "structure_from_the_learned_potentials": {"cell_angstrom": [10.5, 10.5, 29.0], "elements": "Si O O O O Si O Si O O O O O O O O Si O O O O Si Si O Si Si Si Si O O O O O O O O O Si O O O Si Si O O O Si O Si Si Si Si O O Si O O O O O O O Si Si O O Si Si O Si O O O O O O O Hf O O O O O O Hf Hf Hf Hf Hf Hf Hf O O Hf Hf Hf Hf Hf Hf Hf Hf Hf Hf O O O O O Hf O O O Hf O O Hf O O O O O O O O O O O O O Hf O O Hf O O O O O Hf O O O O O Sr O O Ca Ca Sr O O Sr O O O Ca O Ca Sr", "tags": "0000011001100101111111111000100010000001101111100111010010010100111111102211121211121211122221211111122122122111212211122212221222112222111221121111111111111111", "positions_angstrom": [[9.438, 1.567, 7.428], [3.667, 6.087, 7.588], [10.252, 8.343, 5.808], [7.912, 2.169, 7.581], [0.241, 3.894, 8.71], [1.812, 0.539, 11.236], [9.923, 7.59, 15.432], [0.986, 3.529, 7.336], [6.335, 0.138, 7.343], [8.428, 6.789, 12.742], [5.998, 6.621, 12.011], [3.45, 8.221, 9.111], [4.907, 9.695, 5.451], [0.516, 1.585, 11.184], [9.073, 8.654, 8.307], [7.266, 6.123, 15.095], [8.168, 5.619, 13.889], [8.315, 2.147, 10.431], [1.33, 5.631, 10.341], [9.531, 1.339, 16.425], [4.01, 5.153, 11.626], [7.29, 7.624, 11.859], [1.896, 1.944, 18.518], [6.391, 4.264, 10.562], [10.448, 5.123, 9.772], [6.342, 1.71, 7.698], [2.511, 9.424, 8.521], [1.383, 8.343, 6.011], [1.807, 9.051, 15.089], [2.467, 2.821, 7.459], [5.47, 8.047, 7.391], [5.261, 2.635, 6.882], [6.38, 2.167, 12.122], [9.355, 0.16, 6.648], [1.267, 4.969, 6.662], [10.402, 2.577, 6.572], [9.43, 6.233, 9.048], [3.481, 10.419, 5.863], [10.253, 1.352, 8.822], [1.932, 10.134, 9.851], [5.262, 6.391, 9.545], [2.72, 5.62, 6.341], [8.749, 0.809, 15.053], [9.982, 3.906, 10.851], [6.01, 1.941, 9.328], [5.445, 3.229, 14.452], [0.324, 6.454, 14.73], [7.583, 8.795, 6.063], [6.082, 9.27, 6.528], [6.78, 2.682, 10.577], [5.384, 5.525, 10.92], [9.184, 7.761, 9.656], [2.229, 6.995, 5.578], [3.11, 1.385, 11.561], [9.071, 9.065, 6.719], [2.196, 9.582, 5.293], [3.774, 8.969, 13.199], [1.453, 8.596, 7.617], [3.56, 4.339, 5.675], [7.68, 7.665, 10.295], [3.37, 10.364, 7.503], [10.204, 8.246, 10.784], [4.518, 7.212, 8.4], [3.714, 2.834, 6.362], [6.947, 8.726, 17.81], [1.507, 9.941, 12.468], [2.557, 9.79, 13.822], [6.766, 2.909, 13.6], [9.709, 5.21, 14.331], [9.915, 2.33, 10.197], [5.363, 0.629, 14.609], [3.457, 1.497, 5.432], [0.238, 9.83, 21.681], [3.742, 2.056, 21.889], [0.424, 9.489, 17.576], [8.992, 3.374, 20.046], [1.894, 9.017, 20.044], [7.241, 0.584, 23.27], [5.426, 8.5, 19.95], [7.237, 9.83, 21.683], [7.147, 0.82, 17.78], [3.883, 6.225, 16.893], [5.35, 8.271, 15.961], [5.489, 6.991, 23.701], [7.202, 9.857, 19.494], [3.74, 0.583, 23.268], [6.091, 10.097, 16.194], [5.188, 7.544, 17.891], [2.729, 4.676, 17.116], [1.989, 8.422, 22.165], [8.99, 3.175, 22.185], [8.988, 4.549, 23.654], [1.99, 1.734, 23.705], [0.083, 4.776, 19.279], [5.489, 8.421, 22.165], [0.043, 9.846, 19.597], [0.884, 0.107, 16.023], [4.039, 2.078, 15.497], [7.246, 4.689, 19.555], [3.783, 9.877, 19.632], [5.522, 2.142, 18.465], [7.238, 5.841, 23.28], [3.738, 5.841, 23.279], [7.248, 3.298, 18.063], [8.988, 6.99, 23.7], [5.488, 9.795, 23.632], [3.598, 8.785, 18.01], [1.987, 4.549, 23.654], [5.49, 3.173, 22.186], [2.67, 3.636, 15.28], [1.887, 1.643, 16.887], [4.681, 0.834, 17.013], [0.239, 5.84, 23.278], [10.12, 3.655, 17.678], [3.737, 4.581, 21.7], [0.24, 0.584, 23.268], [0.493, 1.335, 19.036], [10.149, 0.359, 14.334], [8.984, 8.63, 19.994], [0.238, 4.582, 21.699], [5.489, 4.549, 23.654], [7.24, 4.583, 21.699], [7.866, 10.018, 15.252], [0.239, 2.059, 21.89], [8.992, 9.794, 23.633], [1.988, 6.99, 23.698], [1.465, 5.902, 18.432], [3.739, 7.304, 21.884], [0.238, 7.304, 21.882], [8.989, 8.42, 22.165], [1.987, 3.52, 18.868], [5.546, 0.55, 19.765], [1.991, 3.173, 22.185], [8.99, 1.733, 23.707], [7.239, 7.304, 21.882], [7.241, 2.059, 21.891], [7.518, 4.294, 13.191], [6.312, 6.017, 18.457], [8.892, 2.097, 18.343], [5.492, 1.733, 23.708], [1.99, 9.796, 23.634], [8.814, 0.591, 19.685], [3.149, 1.234, 19.198], [3.734, 9.829, 21.68], [2.2, 3.744, 11.788], [2.589, 0.793, 14.52], [4.284, 3.311, 17.265], [8.321, 6.987, 17.03], [9.826, 8.75, 13.139], [2.094, 7.582, 11.346], [7.992, 2.066, 14.348], [5.636, 3.405, 20.053], [0.226, 3.353, 15.42], [8.956, 5.83, 19.008], [0.992, 6.946, 13.361], [1.295, 5.73, 15.81], [5.376, 10.471, 12.525], [7.135, 9.066, 12.481], [1.809, 7.692, 17.165], [4.88, 6.465, 14.462]]}, "structure_after_r2SCAN": {"cell_angstrom": [10.5, 10.5, 29.0], "elements": "Si O O O O Si O Si O O O O O O O O Si O O O O Si Si O Si Si Si Si O O O O O O O O O Si O O O Si Si O O O Si O Si Si Si Si O O Si O O O O O O O Si Si O O Si Si O Si O O O O O O O Hf O O O O O O Hf Hf Hf Hf Hf Hf Hf O O Hf Hf Hf Hf Hf Hf Hf Hf Hf Hf O O O O O Hf O O O Hf O O Hf O O O O O O O O O O O O O Hf O O Hf O O O O O Hf O O O O O Sr O O Ca Ca Sr O O Sr O O O Ca O Ca Sr", "tags": "0000011001100101111111111000100010000001101111100111010010010100111111102211121211121211122221211111122122122111212211122212221222112222111221121111111111111111", "positions_angstrom": [[9.438, 1.567, 7.428], [3.667, 6.087, 7.588], [10.252, 8.343, 5.808], [7.912, 2.169, 7.581], [0.241, 3.894, 8.71], [1.767, 0.573, 11.17], [9.783, 7.569, 15.246], [0.986, 3.529, 7.336], [6.335, 0.138, 7.343], [8.288, 6.885, 12.652], [5.912, 6.612, 11.924], [3.45, 8.221, 9.111], [4.907, 9.695, 5.451], [0.538, 1.687, 11.143], [9.073, 8.654, 8.307], [7.124, 6.106, 14.956], [8.014, 5.656, 13.727], [8.297, 2.098, 10.402], [1.313, 5.581, 10.376], [9.352, 1.308, 16.186], [4.066, 4.984, 11.563], [7.146, 7.678, 11.743], [1.646, 1.998, 18.237], [6.458, 4.278, 10.408], [10.427, 5.118, 9.785], [6.342, 1.71, 7.698], [2.511, 9.424, 8.521], [1.383, 8.343, 6.011], [1.598, 9.048, 14.861], [2.467, 2.821, 7.459], [5.47, 8.047, 7.391], [5.261, 2.635, 6.882], [6.271, 2.201, 11.999], [9.355, 0.16, 6.648], [1.267, 4.969, 6.662], [10.402, 2.577, 6.572], [9.43, 6.233, 9.048], [3.481, 10.419, 5.863], [10.253, 1.352, 8.822], [1.897, 10.169, 9.792], [5.255, 6.361, 9.504], [2.72, 5.62, 6.341], [8.58, 0.815, 14.808], [9.859, 3.933, 10.82], [5.982, 1.911, 9.301], [5.301, 3.35, 14.274], [0.154, 6.429, 14.522], [7.583, 8.795, 6.063], [6.082, 9.27, 6.528], [6.779, 2.688, 10.506], [5.394, 5.462, 10.849], [9.129, 7.744, 9.636], [2.229, 6.995, 5.578], [3.105, 1.344, 11.518], [9.071, 9.065, 6.719], [2.196, 9.582, 5.293], [3.627, 8.976, 12.982], [1.453, 8.596, 7.617], [3.56, 4.339, 5.675], [7.604, 7.649, 10.195], [3.37, 10.364, 7.503], [10.135, 8.257, 10.752], [4.518, 7.212, 8.4], [3.714, 2.834, 6.362], [6.698, 8.788, 17.477], [1.367, 9.955, 12.326], [2.425, 9.772, 13.65], [6.62, 2.963, 13.453], [9.551, 5.214, 14.103], [9.889, 2.364, 10.17], [5.224, 0.741, 14.296], [3.457, 1.497, 5.432], [-0.033, 9.88, 21.328], [3.471, 2.106, 21.536], [0.223, 9.527, 17.276], [8.727, 3.411, 19.707], [1.639, 9.041, 19.691], [6.97, 0.633, 22.917], [5.161, 8.538, 19.595], [6.966, 9.879, 21.33], [6.914, 0.864, 17.44], [3.652, 6.213, 16.656], [5.128, 8.279, 15.626], [5.218, 7.04, 23.348], [6.954, 9.914, 19.161], [3.469, 0.632, 22.915], [5.885, 10.11, 15.861], [4.953, 7.594, 17.572], [2.474, 4.691, 16.85], [1.718, 8.471, 21.812], [8.719, 3.224, 21.832], [8.717, 4.598, 23.301], [1.72, 1.783, 23.352], [-0.158, 4.8, 18.994], [5.218, 8.47, 21.812], [-0.213, 9.892, 19.268], [0.719, 0.159, 15.77], [3.861, 2.122, 15.198], [6.995, 4.723, 19.211], [3.524, 9.907, 19.284], [5.28, 2.166, 18.141], [6.968, 5.89, 22.927], [3.468, 5.89, 22.926], [7.002, 3.341, 17.719], [8.718, 7.039, 23.347], [5.217, 9.844, 23.279], [3.355, 8.83, 17.65], [1.716, 4.598, 23.301], [5.219, 3.222, 21.833], [2.505, 3.66, 14.836], [1.634, 1.775, 16.596], [4.454, 0.828, 16.686], [-0.032, 5.889, 22.925], [9.906, 3.681, 17.364], [3.466, 4.63, 21.347], [-0.031, 0.633, 22.915], [0.257, 1.367, 18.75], [9.986, 0.424, 14.063], [8.718, 8.671, 19.622], [-0.033, 4.631, 21.346], [5.218, 4.598, 23.301], [6.969, 4.632, 21.346], [7.7, 10.018, 14.954], [-0.032, 2.108, 21.537], [8.721, 9.843, 23.28], [1.717, 7.039, 23.346], [1.236, 5.914, 18.154], [3.468, 7.354, 21.53], [-0.033, 7.353, 21.529], [8.718, 8.469, 21.812], [1.746, 3.552, 18.653], [5.295, 0.587, 19.431], [1.72, 3.222, 21.832], [8.719, 1.782, 23.354], [6.968, 7.353, 21.529], [6.97, 2.108, 21.538], [7.365, 4.345, 13.004], [6.119, 6.091, 18.122], [8.642, 2.143, 18.026], [5.221, 1.782, 23.354], [1.719, 9.845, 23.28], [8.562, 0.639, 19.363], [2.92, 1.265, 18.845], [3.464, 9.878, 21.327], [2.199, 3.744, 11.981], [2.438, 0.77, 14.344], [4.022, 3.323, 16.948], [8.128, 7.073, 16.841], [9.732, 8.772, 13.025], [2.014, 7.606, 11.267], [7.847, 2.134, 14.192], [5.375, 3.454, 19.697], [0.02, 3.321, 15.113], [8.726, 5.852, 18.709], [0.861, 6.93, 13.188], [1.111, 5.666, 15.571], [5.164, 10.543, 12.23], [6.921, 9.146, 12.252], [1.568, 7.709, 16.911], [4.758, 6.243, 14.312]]}, "run_times": ["melt and quench of 2 cells with the learned potential PET-MAD, 64 runs (160 atoms): 1,929 to 5,325 s each on 4 vCPUs (AMD EPYC, Intel Xeon).", "r²SCAN relaxation, 127 runs (160 atoms): 106 to 887 s each on 16 vCPUs (AMD EPYC, Intel Xeon).", "HSE06 single point, 4 runs (160 atoms): 398 to 723 s each on 16 vCPUs (AMD EPYC, Intel Xeon)."]}